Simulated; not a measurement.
{"formula": "CdZnSe2", "space_group": "I-42d", "property": "point defect", "of": {"defect": "Li on Zn's site"}, "method": {"name": "HSE06 supercell at one k-point, with the atoms held where r²SCAN+rVV10 left them after a search in PBEsol, and corrected for its size", "program": "VASP 6.6.1, with our DFT code for the band gap and the permittivities, and pydefect 0.10.1 for the correction", "known_error": "Only two deep acceptors' levels were checked, which were 0.06 and 0.13 eV deeper than measured."}, "notes": ["Charges from +1 to −1 were calculated, in a supercell of 48 atoms whose images lie 11.0 Å apart. There, at one mean-value k-point, away from Γ, VASP relaxed eight defect structures with PBEsol, and then, with r²SCAN+rVV10, the best at each charge that the defect held. A relaxation stops, often at its first step in the second functional, once it is predicted to gain under 4 meV more in the first or 8 meV in the second, and that gain is counted. One that runs out of steps may have up to 50 meV left. The size correction (after Kumagai and Oba) uses a static permittivity of 9.7.", "This Li has no valence electron left to give once the defect's charge is −1, so at +1 the further holes are on the host's atoms. Only the nearest neighbours are listed, so longer bonds may be left out.", "The remaining notes are on the crystal's structure and ground state.", "The gap in r²SCAN+rVV10 is typically 20 to 30% too narrow, by our tests."], "caution": "Some of these results are doubtful; see the notes after them.", "structure": {"cell": {"a": 5.895, "c": 11.604}, "sites": [["Cd", "4a", 0, 0, 0], ["Zn", "4b", 0, 0, 0.5], ["Se", "8d", 0.278, 0.25, 0.125]], "relaxed_in": "r²SCAN+rVV10", "starting_structure": "a calculated one from the Alexandria database"}, "values": {"host_band_gap_eV": 1.9, "stable_charges": [1, -1], "further_charges_may_be_stable": true, "transition_levels": [{"charges": "+1/-1", "above_valence_band_eV": 0.1, "below_conduction_band_eV": 1.8}]}, "ground_state": {"method": "r²SCAN+rVV10", "program": "our DFT code", "energy_above_hull_meV_per_atom": 4, "magnetic_order": "none"}, "notes_on_the_results": {"notes": ["VASP then ran HSE06 on three of the defect's structures and on the perfect cell, with the atoms held. Those are the states that were stable in r²SCAN or might become so, and the hybrid hasn't tested any other charge. The valence-band top is the perfect cell's highest level, moved by r²SCAN's step from its k-point to the true top, and the gap of 1.9 eV is HSE06's by our DFT code.", "As the Fermi level rises through the gap, the defect's charge goes from +1 to −1. (+1/−1) lies 0.10 eV above the valence-band top and 1.80 eV below the conduction-band bottom. It takes more than one electron at once, but there the charge 0 lies 0.03 eV higher by a hydrogen-like estimate, so near that a negative U isn't shown.", "Counting from the valence-band top, the study from r²SCAN+rVV10's energies, in the same gap, has (0/−1) shallow, about 0.07 eV from the valence-band top by a hydrogen-like model.", "At a charge of −1, it has 4 Se at 2.47 Å, where Zn had 4 Se at 2.45 Å. At a charge of +1, it has 4 Se at 2.36 to 2.52 Å, where Zn had 4 Se at 2.45 Å, and lies 0.5 Å off the site, and 2 Se atoms have moved 0.8 Å off their sites, and two Se have formed a bond of 2.43 Å.", "In HSE06 some of the charge is in a band at a charge of 0, so that state is left out.", "These further numbers aren't settled. A state at a charge of 0 isn't counted, since some of the charge is in a band. If it is counted, then by HSE06's own states, at +1, 0 and −1, (0/−1) lies 0.20 eV above the valence-band top. The energy of so spread a hole depends on the cell. At its one k-point, the perfect crystal's highest filled level lies 0.14 eV below the valence-band top, and the hole gains up to 0.11 eV by exchange with itself.", "A charge of 0 came out stable in r²SCAN, and here its energy is only an estimate, so the level that skips it may be false.", "The level (+1/−1) lies so near the valence-band top that the charge +1 may not be stable."]}, "run_times": {"this_property": ["Our DFT code, r²SCAN single point, 2 runs (8 atoms): 6 s (75 k-points) and 8 s (200 k-points) on 4 vCPUs (AMD EPYC).", "Our DFT code, r²SCAN single point with band energies, 3 runs (8 atoms): from 6 s (75 k-points, bands at 3 k-points) to 10 s (5×5×5 k-mesh, bands at 4 k-points) on 4 vCPUs (AMD EPYC), summing to 26 s.", "Our DFT code, HSE06 single point (8 atoms, 75 k-points): 26 s on 16 vCPUs (AMD EPYC).", "Our DFT code, r²SCAN DFPT Γ-point phonons, permittivity and Born charges with their ground state (8 atoms, 147 k-points, further k-points of its own for the field's response): 54 s on 16 vCPUs (AMD EPYC).", "pydefect, finite-size charge corrections, 10 runs: 2 to 3 s each on 4 vCPUs (AMD EPYC), summing to 22 s.", "Its runs, timed or not, include those on the perfect crystal, and the semilocal search for the defect's structures."]}}